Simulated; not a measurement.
{"formula": "TaNi12Sn3", "space_group": "P4/mmm", "property": "Bader charges", "method": {"name": "r²SCAN, with Bader's analysis of the density", "program": "our DFT code", "known_error": "In our tests on over 100 crystals, our DFT code's and VASP's mean charges of an element differed by 0.01 e in the median, and by about 0.3 e at most, in perchlorates, where our DFT code's match a calculation with all the electrons."}, "notes": ["Sites are numbered by element in the order of the structure's list, and are given only where an element's atoms differ by 0.05 e or more.", "A Bader charge is not an oxidation state: in a salt it's usually smaller, and in an alloy it also counts how the atoms share the space.", "Our own script averages the atoms' charges, and gives any maximum of the density on a bond between two like atoms of a non-metal or metalloid to those atoms.", "Electrons between the atoms, as in an electride, count as an atom's unless the density has a maximum there.", "The values leave out spin–orbit coupling."], "values": {"mean_charges_e": {"Ta": 1.36, "Ni": -0.25, "Sn": 0.55}, "charges_of_unlike_sites_e": {"Ni1": -0.38, "Ni2": -0.2, "Ni3": -0.21, "Ni4": -0.32, "Ni5": -0.19}, "mean_basin_volumes_Å3": {"Ta": 12.4, "Ni": 11.8, "Sn": 14.8}}, "structure": {"cell": {"a": 3.678, "c": 14.667}, "sites": [["Ta", "1a", 0, 0, 0], ["Ni", "1c", 0.5, 0.5, 0], ["Ni", "1d", 0.5, 0.5, 0.5], ["Ni", "2h", 0.5, 0.5, 0.2464], ["Ni", "4i", 0, 0.5, 0.1195], ["Ni", "4i", 0, 0.5, 0.3737], ["Sn", "1b", 0, 0, 0.5], ["Sn", "2g", 0, 0, 0.2495]], "relaxed_in": "r²SCAN", "starting_structure": "a calculated one from the Alexandria database"}, "ground_state": {"method": "r²SCAN", "program": "our DFT code", "energy_above_hull_meV_per_atom": 0, "magnetic_order": "none"}, "run_times": {"this_property": ["Our DFT code, r²SCAN single point with Bader charges (16 atoms, 1,014 k-points): 34 s on 16 vCPUs (AMD EPYC)."]}}